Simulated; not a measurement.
{"formula": "Ba2ZrTiO6", "space_group": "Fm-3m", "property": "point defect", "of": {"defect": "interstitial H"}, "method": {"name": "HSE06 supercell at one k-point, with the atoms held where r²SCAN left them after a search in PBEsol, and corrected for its size", "program": "VASP 6.6.1, with our DFT code for the band gap and the permittivities, and pydefect 0.10.1 for the correction", "known_error": "This sort of defect wasn't checked systematically, but donors' levels deeper than 0.1 eV were 0.3 eV from measured ones on average, and anion vacancies' 0.5 eV."}, "notes": ["Charges from +1 to −1 were calculated, in a supercell of 60 atoms whose images lie 10.0 Å apart. There, at one mean-value k-point, away from Γ, VASP relaxed nine defect structures with PBEsol, and then, with r²SCAN, the best at each charge that the defect held. A relaxation stops, often at its first step in the second functional, once it is predicted to gain under 4 meV more in the first or 8 meV in the second, and that gain is counted. One that runs out of steps may have up to 50 meV left. The size correction (after Kumagai and Oba) uses a static permittivity of 130.", "Only its likeliest places were calculated, so a lower one may have been missed. Only the nearest neighbours are listed, so longer bonds may be left out.", "In such a compound of Ti, HSE06's gap may be too wide as well as too narrow, and the levels' depths err with it.", "The remaining notes are on the crystal's structure and ground state.", "The gap in r²SCAN is typically 20 to 30% too narrow, by our tests."], "values": {"host_band_gap_eV": 3.87, "stable_charges": [1, 0], "further_charges_may_be_stable": true, "transition_levels": [{"charges": "+1/0", "above_valence_band_eV": 3.74, "below_conduction_band_eV": 0.12}]}, "structure": {"cell": {"a": 8.191}, "sites": [["Ba", "8c", 0.25, 0.25, 0.25], ["Zr", "4a", 0, 0, 0], ["Ti", "4b", 0.5, 0.5, 0.5], ["O", "24e", 0.2573, 0, 0]], "relaxed_in": "r²SCAN", "starting_structure": "a calculated one from the Open Quantum Materials Database"}, "ground_state": {"method": "r²SCAN", "program": "our DFT code", "energy_above_hull_meV_per_atom": 1, "magnetic_order": "none"}, "notes_on_the_results": {"notes": ["VASP then ran HSE06 on three of the defect's structures and on the perfect cell, with the atoms held. Those are the states that were stable in r²SCAN or might become so, and the hybrid hasn't tested any other charge. The valence-band top is the perfect cell's highest level, moved by r²SCAN's step from its k-point to the true top, and the gap of 3.9 eV is HSE06's by our DFT code.", "As the Fermi level rises through the gap, the defect's charge goes from +1 to 0. (+1/0) lies 3.74 eV above the valence-band top and 0.12 eV below the conduction-band bottom. No negative state was found to be stable in the gap (but no starting structure put a second electron into the first one's distortion).", "Counting from the valence-band top, the study from r²SCAN's energies, in the same gap, has (+1/0) at 3.70 eV. That study's energy at a charge of 0 isn't plain r²SCAN's, whose self-interaction tends to spread a carrier. The trapped electron's energy is taken from its orbital, as calculated in the same structure without that carrier.", "At a charge of +1, it has 1 O at 0.99 Å. At a charge of 0, with one unpaired electron and 83% of the atoms' spin on one Ti, it has 1 O at 0.98 Å."]}, "run_times": {"this_property": ["Our DFT code, r²SCAN single point (10 atoms, 4×4×4 k-mesh): 6 s on 4 vCPUs (AMD EPYC).", "Our DFT code, HSE06 single point (10 atoms, 4×4×4 k-mesh): 10 s on 16 vCPUs (AMD EPYC).", "Our DFT code, r²SCAN single point with band energies (10 atoms, 5×5×5 k-mesh, bands at 4 k-points): 5 s on 4 vCPUs (AMD EPYC).", "Our DFT code, r²SCAN DFPT Γ-point phonons, permittivity and Born charges with their ground state (10 atoms, 5×5×5 k-mesh, further k-points of its own for the field's response): 14 s on 16 vCPUs (AMD EPYC).", "pydefect, finite-size charge corrections, 14 runs: 2 to 4 s each on 4 vCPUs, summing to 34 s.", "Its runs, timed or not, include those on the perfect crystal, and the semilocal search for the defect's structures."]}}